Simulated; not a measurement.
{"material": "amorphous SiO₂/largely crystalline HfO₂ with an oxide layer of 50% Gd and 50% Ti", "family": "dipole layers between amorphous silica and largely crystalline hafnia", "design": {"dopant": "Gd", "codopant": "Ti", "share": 50}, "added_cations_1e14_per_cm2": {"Gd": 3.63, "Ti": 3.63}, "method": "Learned potentials made this structure. NEP89 quenched the two films, and PET-MAD relaxed them, and then, with every mass set to 25 u, melted the middle of the stack at 5000 K, held it at 3200 K for 4.5 ps, cooled it to 1400 K in 9 ps and then to 100 K, and relaxed it. r²SCAN in VASP at 420 eV (PAW, Γ point, dipole correction) then relaxed it for up to 12 steps, towards 0.12 eV/Å. Atoms tagged 0 stayed where the potentials put them, and those tagged 2 moved as one body. A threshold shift is the vacuum step of a blank, which is the same stack with a layer of HfO₂, less this stack's. The learned potential is poor for open 4f shells, so it melted Y in place of Gd, and only the DFT relaxation tells the two apart. There Gd is trivalent, with its 4f electrons held in the core, so their levels are left out of the gap. Our DFT code has no PAW file of Eu, Gd or Yb with 4f in the core, so VASP calculated these cells. The undoped ones are our DFT code's.", "check_against_measurements": "This method missed its check: for six elements, differences between mean shifts were 0.32 V off, where 0.25 was allowed and predicting no change gives 0.44. That supports a large change's direction, and not its size. The other quantities are unchecked. Measured with Gd alone, in other stacks: about −0.35 V from a cap of unknown dose, though +0.11 V without the gate's silicon overlayer (Caraveo-Frescas et al., Applied Physics Letters, 2012). Measured with Ti alone, in other stacks: about +0.25 V for 1 nm of its oxide (Maeng et al., Applied Physics Letters 96, 082905, 2010).", "limits": "There is no silicon channel, gate metal or fixed charge, and the layer was put at the interface by hand. The potentials have no explicit long-range electrostatics. PET-MAD's energies favour large dipoles more than r²SCAN's do, so it probably exaggerates differences between layers. The slab's free faces can set its gap. The melt's height is fixed by an assumed volume for each oxide, which the added thickness mostly repeats.", "note": "This is one small glass. Its step scatters from glass to glass by 0.6 to 1.2 V, depending on the layer, so only the mean of many is a prediction. A state's shares are of its weight inside VASP's PAW spheres, and another division would give other shares.", "zero_of_the_shifts": "The blank only adds HfO₂ to HfO₂, which should shift nothing, yet its vacuum step lies 0.26 ± 0.05 V from that of the stack with no layer, for an unknown cause. So the zero of these shifts is unsure by about that much, and those from the blank were mostly more negative than the measured ones.", "threshold_shift_of_all_cells_V": {"mean": -0.309, "standard_error": 0.072, "cells": 126, "mean_from_the_stack_with_no_layer": -0.04}, "r2SCAN": {"vacuum_step_hafnia_less_silica_eV": -2.054, "slab_gap_eV": 3.371, "highest_filled_state_shares": {"O": 0.96, "Si": 0.01, "Hf": 0.0, "Gd": 0.02, "Ti": 0.0}, "lowest_empty_state_shares": {"O": 0.09, "Si": 0.0, "Hf": 0.03, "Gd": 0.02, "Ti": 0.85}, "threshold_shift_V": 0.051, "largest_force_left_eV_per_angstrom": 0.289, "dopants": {"Gd": {"effective_coordination_number": 5.11, "oxygen_bond_angstrom": 2.28, "share_of_its_oxygens_on_Si": 0.78, "share_of_its_oxygens_on_Hf": 0.17}, "Ti": {"effective_coordination_number": 4.37, "oxygen_bond_angstrom": 1.875, "share_of_its_oxygens_on_Si": 0.47, "share_of_its_oxygens_on_Hf": 0.47}}, "Si_O_Si_bridges": 40, "oxygens_on_one_Si": 17, "O_O_bonds": 0}, "structure_from_the_learned_potentials": {"cell_angstrom": [10.5, 10.5, 30.0], "elements": "O O Si O Si Si Si O O O O Si O O O O O O O Si O Si O Si O Si Si O O Si O Si O O O O O Si O O Si O Si Si O O Si O O O O Si Si O O O Si O Si O O O O O O O O Si O Si Si O Hf O O Hf O Hf O O Hf O Hf O O O O O Hf Hf O O Hf O O O O Hf O O Hf O O O O O O O Hf Hf O O O O Hf O Hf O Hf Hf O O Hf Hf Hf O O Hf O O Hf O Hf O O O O Hf O Hf O O O O O Gd O O Ti O Gd O Gd O O O O O O O Ti O O Gd Ti Ti", "tags": "0111000110110110100101010110110110111100010001011111101100011000100111012211111112222121122112112121121111221221212222211222112122222111221121211111111111111111111111", "positions_angstrom": [[1.367, 3.552, 9.344], [3.497, 4.36, 10.835], [6.965, 4.744, 9.826], [6.846, 5.175, 13.665], [2.68, 0.043, 7.548], [1.785, 3.06, 7.847], [7.221, 2.867, 6.232], [3.87, 1.038, 15.584], [9.015, 10.076, 11.258], [1.906, 1.447, 7.78], [6.593, 9.025, 11.61], [5.155, 8.604, 12.209], [5.672, 4.278, 8.935], [4.857, 9.598, 13.442], [5.539, 7.119, 12.808], [3.459, 10.0, 8.894], [4.59, 3.51, 14.593], [0.466, 3.497, 6.922], [2.461, 7.602, 8.874], [1.417, 1.263, 12.641], [6.526, 1.433, 5.831], [1.623, 4.021, 16.226], [8.234, 2.994, 7.584], [7.474, 10.105, 10.825], [9.153, 5.465, 6.854], [6.925, 6.24, 12.482], [6.482, 1.163, 17.049], [6.089, 9.77, 7.065], [6.809, 1.043, 10.971], [7.108, 2.446, 11.649], [8.081, 5.749, 9.173], [0.015, 9.455, 11.168], [1.109, 4.497, 11.904], [5.876, 3.805, 6.445], [0.122, 2.144, 13.061], [0.067, 8.117, 12.059], [6.316, 5.572, 11.093], [2.07, 3.662, 10.87], [10.291, 7.312, 8.168], [7.688, 7.738, 7.643], [4.943, 3.433, 7.756], [8.912, 2.636, 15.21], [8.811, 6.591, 7.975], [9.366, 3.856, 6.702], [3.839, 0.305, 6.401], [3.992, 8.486, 11.058], [5.399, 0.698, 6.797], [2.298, 2.221, 11.674], [0.027, 6.04, 13.634], [8.368, 6.821, 12.17], [3.049, 3.361, 16.632], [1.357, 5.171, 13.377], [9.644, 7.273, 13.103], [5.242, 8.067, 8.855], [7.702, 3.474, 10.54], [9.046, 7.983, 14.384], [3.756, 8.474, 9.426], [8.5, 3.417, 5.313], [6.584, 8.789, 8.232], [5.848, 3.002, 12.435], [1.391, 4.101, 14.636], [1.533, 9.385, 7.252], [3.312, 3.668, 7.545], [7.314, 9.8, 9.281], [9.967, 1.528, 18.863], [0.505, 9.265, 9.645], [5.182, 1.82, 7.988], [9.363, 1.692, 13.934], [8.111, 2.118, 12.93], [4.221, 2.598, 15.861], [1.046, 8.33, 8.431], [1.051, 0.016, 11.715], [8.366, 9.715, 23.153], [4.868, 0.65, 24.68], [2.774, 5.917, 13.514], [1.365, 0.28, 19.109], [1.341, 9.438, 20.903], [4.689, 5.456, 19.182], [8.353, 9.434, 21.011], [4.868, 9.458, 20.961], [10.091, 2.821, 20.586], [10.114, 5.583, 22.871], [1.362, 4.464, 23.157], [3.116, 0.327, 22.868], [3.114, 5.574, 22.862], [1.307, 1.67, 20.655], [10.116, 0.332, 22.86], [5.398, 10.46, 17.364], [1.337, 5.46, 19.357], [6.616, 7.05, 24.253], [1.364, 0.649, 24.681], [4.949, 6.953, 20.478], [4.733, 0.246, 19.318], [1.362, 3.091, 24.631], [3.091, 4.239, 19.144], [1.375, 4.184, 21.051], [4.861, 3.092, 24.635], [8.519, 5.361, 18.984], [3.114, 3.048, 22.675], [0.532, 3.006, 16.808], [6.586, 2.973, 20.528], [8.363, 5.902, 24.687], [4.911, 1.716, 20.771], [3.148, 1.43, 19.006], [1.342, 6.912, 20.852], [5.007, 6.704, 17.483], [10.115, 8.306, 22.674], [6.615, 8.304, 22.67], [6.661, 8.058, 20.672], [10.116, 7.053, 24.259], [4.865, 5.901, 24.676], [8.234, 6.876, 20.494], [10.116, 3.056, 22.673], [10.234, 4.188, 19.134], [3.116, 7.047, 24.25], [3.115, 8.3, 22.666], [10.117, 1.799, 24.255], [6.617, 0.331, 22.863], [6.616, 1.797, 24.258], [3.108, 2.802, 20.574], [8.37, 4.194, 20.934], [8.366, 0.649, 24.681], [1.365, 9.714, 23.152], [3.116, 1.797, 24.259], [10.104, 8.044, 20.47], [4.837, 4.217, 21.023], [8.365, 8.344, 24.627], [3.022, 8.111, 20.517], [4.864, 8.342, 24.624], [8.367, 3.091, 24.629], [4.865, 4.459, 23.156], [6.616, 5.579, 22.865], [8.366, 4.466, 23.158], [7.8, 6.81, 17.627], [6.789, 9.076, 18.932], [8.298, 1.674, 20.766], [1.368, 8.343, 24.625], [4.867, 9.713, 23.152], [6.507, 4.589, 19.162], [8.378, 0.247, 19.345], [1.367, 5.902, 24.682], [3.698, 9.065, 15.852], [6.61, 3.052, 22.678], [10.211, 6.679, 18.942], [6.549, 8.683, 15.764], [9.494, 9.22, 15.929], [6.563, 1.453, 18.89], [8.335, 3.794, 17.543], [6.427, 7.874, 17.351], [3.072, 9.429, 18.981], [6.779, 3.201, 14.512], [5.646, 2.628, 16.779], [4.468, 4.804, 12.657], [1.556, 5.433, 17.039], [1.172, 8.664, 15.887], [10.03, 9.472, 18.968], [2.888, 6.8, 18.89], [6.501, 0.901, 15.327], [1.346, 0.43, 17.084], [9.524, 0.226, 14.502], [9.366, 2.486, 17.08], [1.945, 0.587, 14.015], [8.149, 0.74, 17.213], [2.72, 7.303, 16.67], [5.227, 9.998, 15.202], [2.213, 10.291, 15.635]]}, "structure_after_r2SCAN": {"cell_angstrom": [10.5, 10.5, 30.0], "elements": "O O Si O Si Si Si O O O O Si O O O O O O O Si O Si O Si O Si Si O O Si O Si O O O O O Si O O Si O Si Si O O Si O O O O Si Si O O O Si O Si O O O O O O O O Si O Si Si O Hf O O Hf O Hf O O Hf O Hf O O O O O Hf Hf O O Hf O O O O Hf O O Hf O O O O O O O Hf Hf O O O O Hf O Hf O Hf Hf O O Hf Hf Hf O O Hf O O Hf O Hf O O O O Hf O Hf O O O O O Gd O O Ti O Gd O Gd O O O O O O O Ti O O Gd Ti Ti", "tags": "0111000110110110100101010110110110111100010001011111101100011000100111012211111112222121122112112121121111221221212222211222112122222111221121211111111111111111111111", "positions_angstrom": [[1.367, 3.552, 9.344], [3.415, 4.629, 10.705], [6.905, 4.856, 9.84], [6.791, 5.454, 13.564], [2.68, 0.043, 7.548], [1.785, 3.06, 7.847], [7.221, 2.867, 6.232], [3.402, 1.464, 15.424], [8.927, 10.32, 11.174], [1.906, 1.447, 7.78], [6.447, 9.337, 11.638], [5.025, 8.845, 12.187], [5.672, 4.278, 8.935], [4.52, 9.871, 13.309], [5.439, 7.369, 12.786], [3.459, 10.0, 8.894], [4.36, 3.865, 14.428], [0.466, 3.497, 6.922], [2.461, 7.602, 8.874], [1.233, 1.503, 12.51], [6.526, 1.433, 5.831], [1.222, 4.302, 16.105], [8.234, 2.994, 7.584], [7.378, 10.311, 10.77], [9.153, 5.465, 6.854], [6.839, 6.531, 12.396], [6.022, 1.567, 16.91], [6.089, 9.77, 7.065], [6.701, 1.256, 10.828], [6.932, 2.61, 11.632], [8.081, 5.749, 9.173], [-0.06, 9.721, 11.083], [1.096, 4.844, 11.825], [5.876, 3.805, 6.445], [-0.114, 2.309, 12.924], [-0.024, 8.545, 12.184], [6.24, 5.816, 11.016], [2.015, 3.889, 10.834], [10.291, 7.312, 8.168], [7.688, 7.738, 7.643], [4.943, 3.433, 7.756], [8.79, 2.904, 15.094], [8.811, 6.591, 7.975], [9.366, 3.856, 6.702], [3.839, 0.305, 6.401], [3.902, 8.529, 11.045], [5.399, 0.698, 6.797], [2.238, 2.564, 11.804], [-0.166, 6.346, 13.521], [8.25, 7.19, 12.08], [2.762, 3.902, 16.417], [1.129, 5.428, 13.343], [9.473, 7.636, 13.096], [5.242, 8.067, 8.855], [7.653, 3.657, 10.633], [8.812, 8.231, 14.397], [3.756, 8.474, 9.426], [8.5, 3.417, 5.313], [6.584, 8.789, 8.232], [5.672, 3.238, 12.366], [0.979, 4.276, 14.506], [1.533, 9.385, 7.252], [3.312, 3.668, 7.545], [7.314, 9.8, 9.281], [9.48, 1.879, 18.712], [0.505, 9.265, 9.645], [5.182, 1.82, 7.988], [9.164, 1.872, 13.866], [7.851, 2.234, 12.943], [3.86, 2.998, 15.678], [1.046, 8.33, 8.431], [0.939, 0.431, 11.365], [7.8, 10.168, 22.866], [4.302, 1.104, 24.393], [2.53, 6.184, 13.767], [0.834, 0.668, 18.924], [0.75, 9.869, 20.633], [4.125, 5.854, 18.911], [7.778, 9.857, 20.761], [4.365, 9.898, 20.696], [9.561, 3.258, 20.339], [9.547, 6.036, 22.584], [0.795, 4.917, 22.87], [2.55, 0.78, 22.581], [2.548, 6.028, 22.575], [0.772, 2.111, 20.45], [9.55, 0.785, 22.573], [4.901, 10.89, 17.186], [0.797, 5.899, 19.022], [6.049, 7.504, 23.966], [0.797, 1.102, 24.394], [4.414, 7.381, 20.178], [4.153, 0.686, 19.087], [0.795, 3.544, 24.344], [2.533, 4.642, 18.89], [0.786, 4.646, 20.759], [4.294, 3.546, 24.348], [7.967, 5.731, 18.681], [2.547, 3.502, 22.388], [0.29, 3.217, 16.811], [6.032, 3.4, 20.276], [7.796, 6.356, 24.4], [4.326, 2.178, 20.502], [2.556, 1.846, 18.748], [0.791, 7.356, 20.525], [4.544, 6.956, 17.164], [9.548, 8.759, 22.387], [6.048, 8.757, 22.383], [6.11, 8.478, 20.397], [9.549, 7.506, 23.972], [4.299, 6.354, 24.389], [7.668, 7.292, 20.181], [9.55, 3.509, 22.386], [9.675, 4.539, 18.801], [2.549, 7.501, 23.963], [2.549, 8.753, 22.379], [9.55, 2.252, 23.968], [6.05, 0.785, 22.576], [6.05, 2.25, 23.971], [2.53, 3.234, 20.309], [7.831, 4.632, 20.658], [7.8, 1.102, 24.394], [0.798, 10.167, 22.865], [2.549, 2.251, 23.972], [9.53, 8.427, 20.192], [4.283, 4.669, 20.75], [7.798, 8.798, 24.339], [2.491, 8.489, 20.217], [4.298, 8.796, 24.337], [7.801, 3.544, 24.341], [4.298, 4.913, 22.869], [6.05, 6.032, 22.578], [7.799, 4.919, 22.871], [7.34, 7.144, 17.315], [6.308, 9.399, 18.632], [7.767, 2.125, 20.534], [0.801, 8.796, 24.338], [4.3, 10.167, 22.865], [5.972, 4.973, 18.891], [7.847, 0.667, 19.151], [0.801, 6.355, 24.395], [3.332, 9.391, 15.745], [6.044, 3.506, 22.39], [9.644, 7.056, 18.668], [6.094, 9.085, 15.56], [9.292, 9.459, 16.023], [6.036, 1.817, 18.742], [7.831, 4.212, 17.143], [5.94, 8.192, 17.091], [2.543, 9.868, 18.799], [6.62, 3.546, 14.52], [5.232, 3.029, 16.656], [4.345, 5.084, 12.548], [1.022, 5.769, 16.796], [0.897, 8.82, 15.532], [9.432, 9.822, 18.701], [2.402, 7.171, 18.611], [6.079, 1.29, 15.193], [0.717, 0.514, 16.89], [9.302, 0.44, 14.506], [9.006, 2.902, 16.981], [1.666, 0.644, 13.805], [7.68, 1.237, 17.086], [2.472, 7.327, 15.908], [4.8, 10.409, 15.051], [1.802, 10.486, 15.496]]}, "run_times": ["melt and quench of 2 cells with the learned potential PET-MAD, 64 runs (166 atoms): 3,699 to 5,642 s each on 4 vCPUs (AMD EPYC).", "r²SCAN relaxation in VASP, 128 runs (166 atoms): 1,316 to 18,866 s each on 16 vCPUs (AMD EPYC, Intel Xeon).", "HSE06 single point in VASP, 4 runs (166 atoms): 1,279 to 2,992 s each on 16 vCPUs (AMD EPYC, Intel Xeon)."]}